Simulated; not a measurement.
{"formula": "Ca4Pt3Au", "space_group": "P4/mmm", "property": "optical response and colour of a metal", "method": {"name": "r²SCAN", "program": "dft", "known_error": "In our tests on 21 metals, its reflectance near 633 nm missed the measured one by 4 percentage points in the median, but by 19 to 28 in copper, TiN and AuAl₂, and in an earlier test by 38 in VN."}, "notes": ["The spectrum is that of independent particles, without local fields or spin–orbit coupling. The free electrons' damping isn't calculated, but taken as 0.1 eV. The transitions between bands are smeared by 0.1 eV, and their lifetimes, which would smooth peaks and dips, are left out.", "A reflectance is a flat surface's at normal incidence, and the colour is that of its mirror reflection in daylight. They and ε are means over polarisations. The film is free-standing and has that mean ε, and the sunlight is AM1.5G. The sphere is far smaller than the wavelength, and a value for a range is a mean over photon energy.", "The lowest plasmon is taken as the first energy at which ε₁ rises through zero with an ε₂ under 2, or under 5 if that zero is sharp. The strongest peak of energy loss can lie far higher. Over 8 eV ε₁ often grazes zero, so the plasmon can be many eV wide, and another zero could have counted. Its energy hasn't been tested against measurement."], "structure": {"cell": {"a": 4.955, "c": 7.005}, "sites": [["Ca", "4i", 0, 0.5, 0.2422], ["Pt", "1a", 0, 0, 0], ["Pt", "1b", 0, 0, 0.5], ["Pt", "1c", 0.5, 0.5, 0], ["Au", "1d", 0.5, 0.5, 0.5]], "relaxed_in": "r²SCAN", "starting_structure": "a calculated one from the Alexandria database"}, "values": {"unscreened_plasma_energy_of_free_electrons_eV": 4.79, "least_unscreened_plasma_energy_over_polarisations_eV": 4.72, "polarisation_of_plasmon_and_onset": "none, as they are those of the mean ε", "lowest_plasmon_eV": 10.3, "interband_onset_eV": null, "reflectance_percent": {"450 nm": 57, "550 nm": 68, "633 nm": 72, "650 nm": 71}, "permittivity_at_633_nm": {"ε1": -15, "ε2": 17}, "interband_ε2": {"0.5 eV": 19, "0.75 eV": 20, "1 eV": 35, "1.25 eV": 39, "1.5 eV": 32, "2 eV": 15, "3 eV": 5.7, "5 eV": 4.1}, "plasmonic_quality_−ε1/ε2_at_633_nm": 0.9, "colour_CIELAB": {"L*": 86, "a*": -1, "b*": 9, "C*": 10}, "sunlight_absorbed_by_an_opaque_piece_percent": 35, "daylight_through_a_10_nm_film_percent": 33, "width_of_hyperbolic_range_eV": 0.0, "absorption_of_a_small_sphere_in_water_um2_per_um3": {"400 to 700 nm": 28, "700 to 1350 nm": 4.0}, "mean_interband_ε2_from_800_to_2500_nm": 30}, "ground_state": {"method": "r²SCAN", "program": "dft", "energy_above_hull_meV_per_atom": 33, "magnetic_order": "none"}, "notes_on_the_results": {"notes": ["The free electrons' plasma energy is 4.79 eV (4.8 across c and 4.7 along c). The mean ε₁ first rises through zero at 0.81 eV, but with an ε₂ of 27 that is too damped to count as a plasmon. The lowest zero that is sharp, or has little loss, is the plasmon at 10.30 eV.", "Up to 8 eV, the mean ε₂ of the transitions between bands has local peaks of 40 at 1.2 eV and 6.6 at 5.6 eV. It is already over 1 at 0.3 eV, the lowest energy that is looked at, so no onset is given. A clear window, in which it stays under 1 just above the plasmon, is looked for only where the plasmon lies under 5 eV.", "Between 0.5 and 5 eV, a small sphere of it in water absorbs with its most prominent peak at 3.40 eV, where its cross-section for each volume is 69 μm² per μm³ and ε is −2.0 + 4.6i. The sphere's plasmon needs ε₁ near −3.5 and a small ε₂.", "From 0.94 eV to 1.22 eV, ε₁ is negative for one polarisation and positive for another, and that is the widest of several such stretches. But to count as hyperbolic it has to be larger in size than ε₂ in both, and no such range is 0.05 eV wide. Within that stretch it comes nearest at 1.07 eV, where ε is 12 + 38i across c and −13 + 39i along c."]}, "run_times": {"this_property": ["r²SCAN single point with independent-particle optics (8 atoms, 360 k-points, 180-point k-mesh for the optics, 145 bands, k·p interpolation between the k-points): 77 s on 4 vCPUs (AMD EPYC)."]}}